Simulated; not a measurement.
{"series": "Capture at the levels of N_O–N_O in Hf₀.₅Zr₀.₅O₂ in hafnia's polar orthorhombic form, with Hf and Zr in alternate (001) planes", "what_changes": "the charge", "about": "These values are gathered from the members' own records, and the series may have further members that aren't given here. A pair of members is compared in the methods that have both. The methods disagree on it if two put it in opposite orders, each by more than any stated margin, and it's otherwise too close to tell if one is within that margin. Signs are counted likewise. A percentage is null where the mean size is within the margin. Agreement between methods doesn't show that they're right.", "quantities": [{"quantity": "the level above the valence band, in eV", "methods_and_checks": ["DFT, in supercells of 120 to 224 sites, with the screened hybrid HSE06, r²SCAN with 1/ε∞ of exact exchange (DD-r²SCAN), the middle-range hybrid HISS and plain r²SCAN. Each has its own band edges and its own curves, along the line between the two charges' minima. A small v is a vacancy. HSE06's levels passed their lab check, missing 55 measured ones, mostly in Si, Ge and GaN, by 0.13 eV on average (10% of the gap), while HISS's and r²SCAN's failed it. HSE06's differences within a host missed by 0.14 eV, nearly their own mean size, its only three in oxides were about 0.4 eV too shallow, and no gate oxide or silicon nitride was checked."], "members": [{"member": "(+3/+2)", "note": "It lies on site 2 of O's 4 kinds (2 Hf and 1 Zr at a mean 2.11 Å in the crystal) and site 3 of O's 4 kinds (2 Hf and 2 Zr at a mean 2.19 Å in the crystal). Its own record has further notes. In N_O–N_O(+3), N has left its site. In N_O–N_O(+2), N has left its site.", "HSE06": 2.06, "DD-r²SCAN": 2.45, "HISS": 2.64, "r²SCAN": 1.32}, {"member": "(+2/+1)", "note": "It lies on site 2 of O's 4 kinds (2 Hf and 1 Zr at a mean 2.11 Å in the crystal) and site 2 of O's 4 kinds (2 Hf and 1 Zr at a mean 2.11 Å in the crystal). Its own record has further notes. In N_O–N_O(+2), N has left its site.", "HSE06": 2.38, "DD-r²SCAN": 2.63, "HISS": 2.9, "r²SCAN": 1.55}, {"member": "(-1/-2)", "note": "It lies on site 3 of O's 4 kinds (2 Hf and 2 Zr at a mean 2.19 Å in the crystal) and site 4 of O's 4 kinds (2 Hf and 2 Zr at a mean 2.19 Å in the crystal). -1 is never the stable charge. Its own record has further notes.", "HSE06": 2.08, "DD-r²SCAN": 2.47, "HISS": 2.64, "r²SCAN": 1.42}], "agreement": {"margin": 0.03, "all methods": {"on_each_member's_sign": {"disagree": 0}, "on_each_pair's_order": {"disagree": 0}}, "DD-r²SCAN against HSE06": {"on_each_member's_sign": {"disagree": 0}, "on_each_pair's_order": {"disagree": 0}, "mean_difference": 0.343, "mean_absolute_difference_as_percent_of_the_mean_size": 15.8, "mean_absolute_difference_in_changes_between_members_as_percent_of_their_mean_size": 43.8}, "HISS against HSE06": {"on_each_member's_sign": {"disagree": 0}, "on_each_pair's_order": {"disagree": 0}, "mean_difference": 0.553, "mean_absolute_difference_as_percent_of_the_mean_size": 25.5, "mean_absolute_difference_in_changes_between_members_as_percent_of_their_mean_size": 18.8}, "r²SCAN against HSE06": {"on_each_member's_sign": {"disagree": 0}, "on_each_pair's_order": {"disagree": 0}, "mean_difference": -0.743, "mean_absolute_difference_as_percent_of_the_mean_size": 34.2, "mean_absolute_difference_in_changes_between_members_as_percent_of_their_mean_size": 53.1}}}, {"quantity": "the mean of the two charges' relaxation energies, in eV", "methods_and_checks": ["DFT, in supercells of 120 to 224 sites, with the screened hybrid HSE06, r²SCAN with 1/ε∞ of exact exchange (DD-r²SCAN), the middle-range hybrid HISS and plain r²SCAN. Each has its own band edges and its own curves, along the line between the two charges' minima. A small v is a vacancy. These missed their lab check: 20 in HSE06, mostly in GaN, were too large by 0.17 eV on average (53% of their mean), as an offset and not a factor, though changes within a host were good to 28%."], "members": [{"member": "(+3/+2)", "note": "It lies on site 2 of O's 4 kinds (2 Hf and 1 Zr at a mean 2.11 Å in the crystal) and site 3 of O's 4 kinds (2 Hf and 2 Zr at a mean 2.19 Å in the crystal). Its own record has further notes. In N_O–N_O(+3), N has left its site. In N_O–N_O(+2), N has left its site.", "HSE06": 1.33, "DD-r²SCAN": 1.38, "HISS": 1.46, "r²SCAN": 1.2}, {"member": "(+2/+1)", "note": "It lies on site 2 of O's 4 kinds (2 Hf and 1 Zr at a mean 2.11 Å in the crystal) and site 2 of O's 4 kinds (2 Hf and 1 Zr at a mean 2.11 Å in the crystal). Its own record has further notes. In N_O–N_O(+2), N has left its site.", "DD-r²SCAN": 1.44, "HISS": 1.52, "r²SCAN": 1.26}, {"member": "(-1/-2)", "note": "It lies on site 3 of O's 4 kinds (2 Hf and 2 Zr at a mean 2.19 Å in the crystal) and site 4 of O's 4 kinds (2 Hf and 2 Zr at a mean 2.19 Å in the crystal). -1 is never the stable charge. Its own record has further notes.", "HSE06": 1.17, "DD-r²SCAN": 1.2, "HISS": 1.28, "r²SCAN": 1.04}]}, {"quantity": "the classical barrier to capturing an electron, in eV, where the level is in the gap and the curves give one under 2.5", "methods_and_checks": ["DFT, in supercells of 120 to 224 sites, with the screened hybrid HSE06, r²SCAN with 1/ε∞ of exact exchange (DD-r²SCAN), the middle-range hybrid HISS and plain r²SCAN. Each has its own band edges and its own curves, along the line between the two charges' minima. A small v is a vacancy. These missed their lab check: half of 16 in HSE06 were 0.12 to 2.3 eV where the measured activation energy is under 0.09, so a high one doesn't show that the real capture is slow."], "members": [{"member": "(+3/+2)", "note": "It lies on site 2 of O's 4 kinds (2 Hf and 1 Zr at a mean 2.11 Å in the crystal) and site 3 of O's 4 kinds (2 Hf and 2 Zr at a mean 2.19 Å in the crystal). Its own record has further notes. In N_O–N_O(+3), N has left its site. In N_O–N_O(+2), N has left its site."}, {"member": "(+2/+1)", "note": "It lies on site 2 of O's 4 kinds (2 Hf and 1 Zr at a mean 2.11 Å in the crystal) and site 2 of O's 4 kinds (2 Hf and 1 Zr at a mean 2.11 Å in the crystal). Its own record has further notes. In N_O–N_O(+2), N has left its site."}, {"member": "(-1/-2)", "note": "It lies on site 3 of O's 4 kinds (2 Hf and 2 Zr at a mean 2.19 Å in the crystal) and site 4 of O's 4 kinds (2 Hf and 2 Zr at a mean 2.19 Å in the crystal). -1 is never the stable charge. Its own record has further notes."}]}, {"quantity": "the classical barrier to capturing a hole, in eV, where the level is in the gap and the curves give one under 2.5", "methods_and_checks": ["DFT, in supercells of 120 to 224 sites, with the screened hybrid HSE06, r²SCAN with 1/ε∞ of exact exchange (DD-r²SCAN), the middle-range hybrid HISS and plain r²SCAN. Each has its own band edges and its own curves, along the line between the two charges' minima. A small v is a vacancy. These missed their lab check: half of 16 in HSE06 were 0.12 to 2.3 eV where the measured activation energy is under 0.09, so a high one doesn't show that the real capture is slow."], "members": [{"member": "(+3/+2)", "note": "It lies on site 2 of O's 4 kinds (2 Hf and 1 Zr at a mean 2.11 Å in the crystal) and site 3 of O's 4 kinds (2 Hf and 2 Zr at a mean 2.19 Å in the crystal). Its own record has further notes. In N_O–N_O(+3), N has left its site. In N_O–N_O(+2), N has left its site. r²SCAN's rests on an extended curve.", "r²SCAN": 0.0}, {"member": "(+2/+1)", "note": "It lies on site 2 of O's 4 kinds (2 Hf and 1 Zr at a mean 2.11 Å in the crystal) and site 2 of O's 4 kinds (2 Hf and 1 Zr at a mean 2.11 Å in the crystal). Its own record has further notes. In N_O–N_O(+2), N has left its site.", "r²SCAN": 0.02}, {"member": "(-1/-2)", "note": "It lies on site 3 of O's 4 kinds (2 Hf and 2 Zr at a mean 2.19 Å in the crystal) and site 4 of O's 4 kinds (2 Hf and 2 Zr at a mean 2.19 Å in the crystal). -1 is never the stable charge. Its own record has further notes. HSE06's, DD-r²SCAN's and HISS's rest on an extended curve.", "r²SCAN": 0.08}]}]}